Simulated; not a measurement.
{"formula": "Ba3CaLa2Cu6O13", "space_group": "Cm", "property": "relaxed structure and formation energy", "method": {"name": "r²SCAN+U (U = 3 eV on Cu)", "program": "dft", "known_error": "On oxides, oxysalts and halides of mono- and divalent Cu in our tests, each left out of the fit of its elements' energies, it missed measured formation enthalpies by 0.02 eV per atom on average. Its competing phases and elements may have used any of our builds. Put on one zero, their energies agreed within 0.13 meV per atom in nine of ten, but about one magnetic run in fifty ended in another state."}, "notes": ["A learned potential took the relaxation's first steps, and DFT finished it. No distortion of lower symmetry was looked for, except any that an order of spins or orbitals brings, so the crystal may be unstable against one.", "The hull is built from a list of measured and predicted phases of these elements, in the same method. Most of those were relaxed by a learned potential and then loosely by DFT, which in a few left the potential's cell as it was.", "The energies of the metals with a U, and of O₂, F₂ and Cl₂, each have a shift that is fitted to measured formation enthalpies.", "A label such as Ba1 counts that element's sites, in the structure's order.", "In our tests on ten oxides and oxychlorides of divalent Cu, the gap in r²SCAN with a U missed measured ones by 0.4 eV on average, and was from 1.0 too narrow to 0.4 too wide.", "r²SCAN+U can choose the wrong magnetic order, or give one to a crystal that really has none."], "caution": "Some of these results are doubtful; see the notes after them.", "values": {"formation_energy_eV_per_atom": -2.11, "energy_above_hull_meV_per_atom": 30, "band_gap_eV": 0.97, "density_g_per_cm3": 6.1, "volume_Å3_per_atom": 14.36, "magnetic_order": "antiferromagnetic", "kind_of_order_is_decided_in_this_method": true, "net_moment_μB_per_formula_unit": 0.0, "dimensions_of_bonding": 3, "is_polar": true, "nearest_neighbours_Å": {"Cu–O": 1.82, "Ca–O": 2.32, "La–O": 2.46, "Ba–O": 2.76}, "neighbours": {"Ba1": "8 O at 2.76 to 2.88 Å [1 more O at 3.64 Å]", "Ba2 and Ba3": "9 O at 2.77 to 3.11 Å", "Ca": "7 O at 2.32 to 2.73 Å", "La1 and La2": "8 O at 2.46 to 2.59 Å [LaO₈ cube]", "Cu1 and Cu2": "5 O (4 at 1.95 to 1.99 and 1 at 2.23 to 2.37 Å) [CuO₅ square pyramid]", "Cu3": "3 O (1 at 1.82, 1 at 1.83 and 1 at 1.89 Å) [CuO₃, flat, with angles of 100, 108 and 152°]", "O1, O3 and O7": "2 Cu at 1.95 to 1.99 Å (162 to 170° apart), 2 La at 2.46 to 2.59 Å, 1 Ca at 2.63 to 2.73 Å and 1 Ba at 2.77 to 2.91 Å", "O2, O4 and O8": "2 Cu at 1.95 to 1.99 Å (167 to 169° apart), 2 La at 2.50 to 2.54 Å and 2 Ba at 2.81 to 2.95 Å", "O5": "2 Cu at 1.89 Å (139° apart), 1 Ca at 2.38 Å and 2 Ba at 2.89 and 3.11 Å", "O6": "2 Cu at 1.83 and 2.37 Å (170° apart) and 4 Ba at 2.76 to 2.88 Å", "O9": "2 Cu at 1.82 and 2.23 Å, 1 Ca at 2.32 Å and 2 Ba at 2.81 and 2.85 Å"}, "shortest_distances_of_other_pairs_Å": {"Ca–Cu": 3.13, "Ba–Cu": 3.29, "La–Cu": 3.3, "Ca–La": 3.45, "Cu–Cu": 3.55, "Ba–La": 3.65, "Ba–Ca": 3.8, "Ba–Ba": 3.85, "La–La": 3.88}, "lowest_mixture_of_other_formulas": [{"formula": "BaLa2CuO5", "space_group": "P4/mbm", "share_of_atoms": 0.36, "formation_energy_eV_per_atom": -2.959, "structure_is_from": "our own calculations"}, {"formula": "BaCuO2", "space_group": "Cmcm", "share_of_atoms": 0.32, "formation_energy_eV_per_atom": -1.914, "structure_is_from": "the Materials Project"}, {"formula": "CaCu3O4", "space_group": "Pm-3n", "share_of_atoms": 0.32, "formation_energy_eV_per_atom": -1.446, "structure_is_from": "the Materials Project"}], "energy_above_that_mixture_meV_per_atom": 30}, "structure": {"cell": {"a": 7.774, "b": 7.891, "c": 12.284, "beta": 107.67}, "sites": [["Ba", "2a", 0, 0, 0], ["Ba", "2a", 0.1951, 0, 0.3779], ["Ba", "2a", 0.5107, 0, 0.0115], ["Ca", "2a", 0.6905, 0, 0.3934], ["La", "2a", 0.3513, 0, 0.6899], ["La", "2a", 0.8506, 0, 0.6877], ["Cu", "4b", 0.025, 0.2505, 0.5326], ["Cu", "4b", 0.175, 0.2496, 0.8432], ["Cu", "4b", 0.3511, 0.2748, 0.2004], ["O", "2a", 0.0284, 0, 0.5476], ["O", "2a", 0.1657, 0, 0.8245], ["O", "2a", 0.5396, 0, 0.5585], ["O", "2a", 0.6666, 0, 0.8269], ["O", "2a", 0.7919, 0, 0.2288], ["O", "4b", 0.27, 0.241, 0.0456], ["O", "4b", 0.2865, 0.2505, 0.5546], ["O", "4b", 0.4159, 0.2506, 0.8244], ["O", "4b", 0.4692, 0.2074, 0.3452]], "relaxed_in": "r²SCAN+U (U = 3 eV on Cu)", "before_relaxation": {"source": "a calculated one from the Alexandria database", "space_group": "Cm", "cell": {"a": 7.808, "b": 7.948, "c": 12.388, "beta": 107.27}, "sites": [["Ba", "2a", 0, 0, 0], ["Ba", "2a", 0.1982, 0, 0.3742], ["Ba", "2a", 0.5112, 0, 0.0082], ["Ca", "2a", 0.6986, 0, 0.3909], ["La", "2a", 0.354, 0, 0.6871], ["La", "2a", 0.8538, 0, 0.6863], ["Cu", "4b", 0.0306, 0.2508, 0.533], ["Cu", "4b", 0.1741, 0.2495, 0.8356], ["Cu", "4b", 0.358, 0.2665, 0.1996], ["O", "2a", 0.03, 0, 0.5452], ["O", "2a", 0.1676, 0, 0.8208], ["O", "2a", 0.5454, 0, 0.5568], ["O", "2a", 0.6668, 0, 0.8233], ["O", "2a", 0.8299, 0, 0.2276], ["O", "4b", 0.2686, 0.2401, 0.0464], ["O", "4b", 0.291, 0.2503, 0.5535], ["O", "4b", 0.4167, 0.2503, 0.8202], ["O", "4b", 0.4759, 0.2064, 0.3444]]}}, "notes_on_the_results": {"notes": ["Through its 8 O, Ba1 shares faces with 4 Ba, 1 La and 4 Cu, and corners with 4 Ba, 4 La and 4 Cu. Through its 9 O, Ba2 shares faces with 1 Ca, 1 La and 4 Cu, edges with 3 Ca and 2 Cu, and corners with 5 Ba, 4 La and 2 Cu. Through its 9 O, Ba3 shares faces with 4 Ba, 1 La and 4 Cu, edges with 2 Cu, and corners with 5 Ba, 1 Ca, 4 La and 2 Cu. Through its 7 O, Ca shares faces with 1 Ba, 1 La and 2 Cu, edges with 3 Ba and 2 Cu, and corners with 1 Ba, 4 La and 4 Cu. Through its 8 O, La1 shares faces with 2 Ba, edges with 4 La and 8 Cu, and corners with 4 Ba and 4 Ca. Through its 8 O, La2 shares faces with 1 Ba and 1 Ca, edges with 4 La and 8 Cu, and corners with 8 Ba. Through its 5 O, Cu1 shares faces with 2 Ba and 1 Ca, edges with 1 Ca and 4 La, and corners with 5 Cu (Cu–O–Cu 148 to 170°). Through its 5 O, Cu2 shares faces with 4 Ba, edges with 4 La, and corners with 5 Cu (Cu–O–Cu 167 to 170°). Through its 3 O, Cu3 shares edges with 2 Ba, and corners with 4 Ba, 2 Ca and 3 Cu (Cu–O–Cu 139 to 170°).", "The formation energy is relative to bcc Ba, fcc Ca, double hcp La, Cu's fitted energy and O₂'s fitted energy.", "Another structure of this formula, one from the Materials Project in space group Cm too but with its atoms arranged differently, lies 10 meV per atom below the crystal. That structure has a formation energy of −2.120 eV per atom and 14.4 Å³ per atom, and is listed with 25 atoms in its primitive cell. On its own mesh of k-points, that structure's gap is 1.0 eV in r²SCAN+U (a full calculation may find another magnetic order, and a gap that differs by about 1 eV).", "Occupations of the d shells' natural orbitals, out of 1 for each spin, with U = 3 eV on Cu: Cu1, majority 1.00 × 3, 0.98 × 2 and minority 1.00 × 3, 0.97, 0.42; Cu2, majority 1.00 × 3, 0.98, 0.97 and minority 1.00 × 3, 0.97, 0.43; Cu3, majority 1.00 × 2, 0.99, 0.98, 0.95 and minority 1.00 × 2, 0.99, 0.96, 0.48.", "The electrons with a U may settle in several states, and this is the lowest that a search found in this cell.", "Whether the band gap is direct is left open, since the calculated cell is nearly 2 copies of a smaller one, whose bands it folds together."]}, "run_times": {"relaxation_and_ground_state": ["The learned potential PET-MAD, first guess at the structure, which DFT may not use (25 atoms): 12 s on 4 vCPUs (Intel Xeon).", "r²SCAN+U single point, 4 runs (25 atoms, 24 k-points, spin-polarised): 57 s to 2.0 min each on 4 vCPUs (Intel Xeon), summing to 5.6 min.", "r²SCAN+U single point, 63 runs: from 18 s (25 atoms, 75 k-points, spin-polarised, light settings) to 3.8 min (50 atoms, 36 k-points, spin-polarised, light settings) on 16 vCPUs, summing to 63 min.", "r²SCAN+U search for the lowest filling of the orbitals, 3 runs (25 atoms, 9 k-points, spin-polarised, light settings): 63 s to 8.8 min each on 4 vCPUs (Intel Xeon), summing to 11 min.", "r²SCAN+U relaxation, 5 runs (25 atoms, spin-polarised): from 59 s (48 k-points, 7 steps) to 4.3 min (120 k-points, 9 steps) on 16 vCPUs, summing to 11 min.", "r²SCAN+U single point with band energies, 2 runs (25 atoms, 120 k-points, spin-polarised): 2.5 min (bands at 59 k-points) and 4.0 min (bands at 100 k-points) on 16 vCPUs (Intel Xeon).", "Together these used 23 vCPU-hours."]}}